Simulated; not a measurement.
{"formula": "RbCoHfS3", "space_group": "P2_1/m", "property": "electric field gradients and quadrupole couplings", "method": {"name": "r²SCAN", "program": "dft", "known_error": "In our tests on 74 crystals, none a known magnet or with a U, 83 quadrupole couplings lay typically 10% from the measured ones, but small ones can be far off, and in four salts with nearly degenerate d orbitals Fe's Mössbauer splittings were mostly 1.6 to 3 times too large."}, "notes": ["The gradients are for atoms at rest. Vzz is the tensor's principal value of largest size. A coupling is the size of eQVzz/h, for the isotope's tabulated quadrupole moment Q (Stone, IAEA, INDC(NDS)-0833, 2021). A site's number counts its element's sites in the structure's order.", "Spin–orbit coupling is left out, which can move the gradients at and beside Hf. In our tests it moved some heavy elements' by next to nothing, and Bi's in Bi₂Se₃ by over half.", "The gradients are those of the magnetic state, whose order, uneven filling of the orbitals or slight distortion can give a site a gradient or an asymmetry that the structure's symmetry forbids. Where it makes a site's atoms differ, the largest is given. An NQR line leaves out the hyperfine field of that order, which would split it.", "The remaining notes are on the crystal's structure and ground state.", "r²SCAN's large moments can open a gap in a chalcogenide or pnictide of Fe, Co or Ni that is really a metal, as FeSe is, though a real gap may also be over twice as wide.", "r²SCAN can choose the wrong magnetic order, or give one to a crystal that really has none."], "caution": "Some of these results are doubtful; see the notes after them.", "values": {"sites": {"Rb": {"Vzz_1e21_V_per_m2": -4.54, "asymmetry": 0.68, "isotope": "87Rb", "quadrupole_coupling_size_MHz": 14.7, "highest_NQR_line_MHz": 7.86}, "Co": {"Vzz_1e21_V_per_m2": 2.0, "asymmetry": 0.29, "Vzz_axis": "towards a neighbouring S", "isotope": "59Co", "quadrupole_coupling_size_MHz": 20.3, "highest_NQR_line_MHz": 4.31}, "Hf": {"Vzz_1e21_V_per_m2": 4.05, "asymmetry": 0.89, "isotope": "177Hf", "quadrupole_coupling_size_MHz": 330, "highest_NQR_line_MHz": 64.7}, "S1": {"Vzz_1e21_V_per_m2": 4.07, "asymmetry": 0.42, "isotope": "33S", "quadrupole_coupling_size_MHz": 6.83, "highest_NQR_line_MHz": 3.51}, "S2": {"Vzz_1e21_V_per_m2": -1.38, "asymmetry": 0.03, "isotope": "33S", "quadrupole_coupling_size_MHz": 2.32, "highest_NQR_line_MHz": 1.16}, "S3": {"Vzz_1e21_V_per_m2": -3.47, "asymmetry": 0.39, "isotope": "33S", "quadrupole_coupling_size_MHz": 5.83, "highest_NQR_line_MHz": 2.99}}}, "structure": {"cell": {"a": 8.775, "b": 3.698, "c": 9.37, "beta": 113.78}, "sites": [["Rb", "2e", 0.2277, 0.25, 0.2511], ["Co", "2e", 0.0798, 0.25, 0.6046], ["Hf", "2e", 0.687, 0.25, 0.1627], ["S", "2e", 0.1249, 0.25, 0.8623], ["S", "2e", 0.5266, 0.25, 0.8564], ["S", "2e", 0.7908, 0.25, 0.4533]], "relaxed_in": "r²SCAN", "starting_structure": "a calculated one from the Alexandria database"}, "ground_state": {"method": "r²SCAN", "program": "dft", "energy_above_hull_meV_per_atom": 0, "magnetic_order": "antiferromagnetic"}, "notes_on_the_results": {"notes": ["By Löwdin's projections, Co's d orbitals hold 7.74 electrons, and dxy + dx²−y² − (dxz + dyz)/2 − dz² is +0.10, with z along the axis of Vzz. These counts move charge from anions to cations, so they compare only between sites with like neighbours, and to about 0.03 electron. A positive imbalance makes Vzz more positive, but uneven p orbitals, which aren't counted, often outweigh it.", "Where the asymmetry is near 1, Vzz's sign and axis say little.", "The remaining notes are on the crystal's structure and ground state.", "Against the structure on which the magnetic orders were first compared, the lowest one's relaxation shifts atoms by up to 0.10 Å."]}, "run_times": {"this_property": ["r²SCAN single point with electric field gradients (12 atoms, 144 k-points, spin-polarised): 56 s on 16 vCPUs (Intel Xeon).", "r²SCAN single point (12 atoms, 144 k-points, spin-polarised): 28 s on 16 vCPUs (AMD EPYC).", "Together these used 22 vCPU-minutes."]}}